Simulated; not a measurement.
{"formula": "Th3Si2", "space_group": "P4/mbm", "property": "surface energy and work function", "of": {"face": "(2 0 1)", "termination": "Si, with Th at 0.25 Å beneath it as cut"}, "method": {"name": "r²SCAN on a slab", "program": "dft", "known_error": "In our r²SCAN tests, work functions were 0.2 eV too low on average and up to 0.7 (37 faces of 16 crystals), and five elements' mean surface energies within 21% of measurement; compounds' are untested."}, "notes": ["The surface stress is rough: in our test on one face of a metal, it went from 0.8 to 1.9 N/m with the mesh and the thickness.", "The cut breaks 17.8 Th–Si (3.10 to 3.17 Å) and 11.1 Th–Th (3.56 to 4.02 Å) bonds per nm², for the two new faces together.", "The slab is bare and stoichiometric. A learned potential (PET-OMat) chose its cut and starting positions, from which r²SCAN relaxed it. A reconstruction may have been missed, and no other thickness was tried.", "The values leave out spin–orbit coupling."], "values": {"surface_energy_J_per_m2": 1.31, "work_function_eV": 3.3, "tensile_surface_stress_averaged_over_directions_N_per_m": 1.3, "outer_atoms_move_out_from_slab_middle_A": {"Si": -0.17}}, "structure": {"cell": {"a": 7.856, "c": 4.167}, "sites": [["Th", "2a", 0, 0, 0], ["Th", "4h", 0.1807, 0.6807, 0.5], ["Si", "4g", 0.3877, 0.8877, 0]], "relaxed_in": "r²SCAN", "starting_structure": "a calculated one from the Materials Project", "slab": {"atoms": 40, "thickness_A": 11.4, "surface_cell": {"a": 7.86, "b": 11.45, "gamma": 90.0}}}, "ground_state": {"method": "r²SCAN", "program": "dft", "energy_above_hull_meV_per_atom": 0, "magnetic_order": "none"}, "run_times": {"this_property": ["The learned potential PET-OMat, first guess at the structure, which DFT may not use (10 atoms): 8 s on 4 vCPUs (AMD EPYC).", "The learned potential PET-OMat, screening and relaxations of candidate slabs, 3 runs (at most 112 atoms): from 35 s (1 face) to 2.5 min (11 faces) on 16 vCPUs (AMD EPYC), summing to 3.8 min.", "r²SCAN relaxation in a fixed cell (40 atoms, 20 k-points, cell with vacuum, 5 steps): 5 s on one H100 GPU.", "r²SCAN single point, 4 runs: from 32 s (10 atoms, 780 k-points) to 2.8 min (40 atoms, 35 k-points, cell with vacuum) on 4 vCPUs, summing to 5.0 min.", "r²SCAN relaxation in a fixed cell, 4 runs (cell with vacuum, 5 steps): from 32 s (20 atoms, 45 k-points) to 70 s (30 atoms, 36 k-points) on 16 vCPUs (AMD EPYC), summing to 3.7 min.", "r²SCAN single point, 5 runs: from 26 s (20 atoms, 468 k-points) to 58 s (40 atoms, 52 k-points, cell with vacuum) on 16 vCPUs (AMD EPYC), summing to 3.7 min.", "Together these used 3.3 vCPU-hours and 5 s of an H100.", "These runs were for 5 cuts of its faces together."]}}